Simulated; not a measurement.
{"formula": "BaSnGe3O9", "space_group": "P-6c2", "property": "Seebeck coefficient against doping and temperature", "of": {"carriers": "holes"}, "method": {"name": "Boltzmann equation at a constant relaxation time, on HSE06's bands with spin–orbit coupling, as our own script fitted them to its levels and r²SCAN's", "program": "The DFT code and BoltzTraP2 26.3.1", "known_error": "In our only tests with gaps over 1 eV in r²SCAN, on three oxides and TiCoSb, whose gaps reach 2.2 eV, it fell short of all 14 measured coefficients, typically by a third. Our checks add no k-points between the lines that a note describes, so a value can occasionally be off by several times what they show, above all where many bands cross near an edge, as in a supercell."}, "notes": ["Each mass is that of one parabolic band with as many holes and the same conductivity or Seebeck coefficient.", "The values without an axis are for grains of all orientations side by side.", "While one sign of carrier conducts, the coefficient depends on how the relaxation time changes with energy, and not on its length. The second set of values has scattering in proportion to the density of states, which in doped crystals missed measurements by more, nearly always falling short, and sometimes had the wrong sign.", "Doping only moves the Fermi level in the static crystal's bands, which is crude at 10²¹ per cm³. Phonon drag and polarons are left out, and whether the crystal can be so doped or so heated isn't calculated.", "The remaining notes are on the crystal's structure and ground state.", "The gap in r²SCAN is typically 20 to 30% too narrow, by our tests."], "caution": "Some of these results are doubtful; see the notes after them.", "structure": {"cell": {"a": 6.927, "c": 10.302}, "sites": [["Ba", "2a", 0, 0, 0], ["Sn", "2c", "1/3", "2/3", 0], ["Ge", "6k", 0.4453, 0.0389, 0.25], ["O", "6k", 0.3979, 0.268, 0.25], ["O", "12l", 0.0989, 0.4092, 0.1091]], "relaxed_in": "r²SCAN", "starting_structure": "a measured one from the Crystallography Open Database"}, "values": {"net_doping_per_cm3": [1e+18, 1e+19, 1e+20, 1e+21], "seebeck_coefficient_microvolt_per_K": {"300 K": [721, 523, 324, 127], "600 K": [774, 576, 377, 179], "900 K": [808, 609, 411, 213]}, "seebeck_coefficient_with_scattering_by_density_of_states_microvolt_per_K": {"300 K": [712, 513, 314, 112], "600 K": [753, 554, 356, 154], "900 K": [783, 584, 386, 185]}, "seebeck_coefficient_by_axis_microvolt_per_K": {"a": {"300 K": [701, 502, 303, 101], "600 K": [755, 557, 358, 161], "900 K": [800, 602, 404, 208]}, "c": {"300 K": [730, 532, 334, 137], "600 K": [781, 582, 384, 184], "900 K": [810, 612, 413, 214]}}, "conductivity_over_relaxation_time_1e18_per_ohm_m_s": {"300 K": [0.0058, 0.058, 0.58, 5.2], "600 K": [0.0042, 0.042, 0.42, 3.8], "900 K": [0.003, 0.03, 0.3, 2.8]}, "conductivity_over_relaxation_time_by_axis_1e18_per_ohm_m_s": {"a": {"300 K": [0.0027, 0.027, 0.27, 2.2], "600 K": [0.0017, 0.017, 0.16, 1.4], "900 K": [0.0011, 0.011, 0.11, 0.99]}, "c": {"300 K": [0.012, 0.12, 1.2, 11], "600 K": [0.0093, 0.093, 0.92, 8.5], "900 K": [0.0069, 0.068, 0.68, 6.3]}}, "fermi_level_below_the_valence_band_top_eV": {"300 K": [-0.17, -0.11, -0.05, 0.03], "600 K": [-0.38, -0.26, -0.14, -0.01], "900 K": [-0.61, -0.43, -0.25, -0.06]}, "conductivity_mass_in_electron_masses": {"300 K": [4.9, 4.9, 4.9, 5.4], "600 K": [6.7, 6.7, 6.8, 7.5], "900 K": [9.3, 9.3, 9.4, 10]}, "seebeck_mass_in_electron_masses": {"300 K": [5.8, 5.8, 5.7, 4.9], "600 K": [4.4, 4.4, 4.4, 4.0], "900 K": [3.8, 3.8, 3.8, 3.6]}, "highest_power_factor_over_relaxation_time_1e10_W_per_m_K2_s": {"300 K": 9.5, "600 K": 12, "900 K": 12}, "doping_at_that_power_factor_per_cm3": {"300 K": 5e+20, "600 K": 9e+20, "900 K": 1e+21}, "seebeck_coefficient_at_that_power_factor_microvolt_per_K": {"300 K": 182, "600 K": 192, "900 K": 213}, "gap_of_these_bands_eV": 4.88}, "ground_state": {"method": "r²SCAN", "program": "dft", "energy_above_hull_meV_per_atom": 7, "magnetic_order": "none"}, "notes_on_the_results": {"notes": ["The bands are r²SCAN's, corrected by a fit to HSE06's own levels at 36 k-points. Near the edges the fit misses a point that is left out of it by about 2 meV, on average.", "The bands have a gap of 4.88 eV, against a gap of 3.71 eV in r²SCAN with spin–orbit coupling.", "Within 0.3 eV of their top, the valence bands have maxima at K (one valley, in one spin–orbit branch), at M (one valley, in one spin–orbit branch), at K (2 valleys, in one spin–orbit branch, 0.10 eV lower), at K (2 valleys, in one spin–orbit branch, 0.12 eV lower) and further off at other points. Valleys with a barrier of under 15 meV between them count as one. Where the coupling parts the spins, a valley that is named for a point may lie beside it. Where two bands cross, the interpolation can make the crossing look like a valley.", "The sums count the calculated bands' states within 1.2 eV of the band edges, with BoltzTraP2's limit on the Fermi function's argument (fd._FD_XMAX) set to 60. For the second set, our script finds the mean squared velocity at each energy in bins of 0.005 meV, on up to eight randomly shifted k-meshes.", "BoltzTraP2 interpolated the bands from 171 k-points that symmetry leaves distinct, and misses further points near the edges by about 1 meV. The crystal's lattice planes lie up to 10.3 Å apart, so each k-point near a band edge was put on a line of 16 across the zone, at right angles to those planes. As a check, the sums were repeated with lines of half as many, and with a Fourier series that is smoother from one line to the next, each time with other random shifts. That changes the given tables of Seebeck coefficients and conductivities by 4% or less, with a coefficient's size taken as at least 86 μV/K and at most 500.", "The highest power factor is sought among the dopings of 10¹⁷ to 10²¹ per cm³ that give the coefficient the carriers' own sign, and leave the Fermi level within 0.5 eV of the gap. At 900 K it is still rising at one of those limits."]}, "run_times": {"this_property": ["r²SCAN+SOC single point with band energies, 8 runs (28 atoms, 48 k-points): from 27 s (bands at 6 k-points) to 3.0 min (bands at 61 k-points) on 16 vCPUs, summing to 10 min.", "Gaussian-process model of a hybrid's correction to the bands, 3 runs: 1 to 2 s each on 4 vCPUs (Intel Xeon), summing to 4 s.", "HSE06+SOC single point with band energies, 5 runs (28 atoms, 18 k-points, bands at 6 k-points, light settings): 9.3 to 12 min each on 16 vCPUs (AMD EPYC), summing to 56 min.", "BoltzTraP2, band interpolation and Boltzmann transport, 3 runs (28 atoms, 42 bands): from 33 s to 38 s (both of those: 171 irreducible k-points) on 4 vCPUs (AMD EPYC), summing to 1.8 min.", "BoltzTraP2, band interpolation and search for valleys (28 atoms, 42 bands, 55 irreducible k-points): 3 s on 4 vCPUs (AMD EPYC).", "Together these used 18 vCPU-hours."]}}